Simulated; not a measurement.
{"formula": "Lu2Ni17", "space_group": "P6_3/mmc", "property": "orbital make-up of the electronic states", "method": {"name": "r²SCAN, with Löwdin's projections of the states", "program": "our DFT code", "known_error": "In our tests on 61 crystals, our DFT code and VASP agreed within 0.05 eV on a centre and 1 point on a share nine times in ten, but another choice of orbitals often changes a share by 10 to 60% of itself, and typically moves a centre by 0.1 eV, or by 0.3 for an early metal's d and 0.7 for a metal's p."}, "notes": ["Our DFT code projects the states on free atoms' orbitals, made orthogonal by Löwdin's method, and our own script averages over energy, so counts and shares are approximate.", "A shell's centre is the mean energy of the middle 80% of its filled states, over all its element's atoms, and its marks are the means around their 10% and 90% points. Its count includes its share of the bonds, so a formally empty shell has one too.", "Energies are from the Fermi level, and states are counted down to −12 eV, or −17 for Lu 5d. A shell may have gaps between its marks, so its centre is a mean and needn't be a level. Weight in a distant band can pull a mark far out, and the centre too.", "Densities of states are of both spins, and are converged to about 5%, except beside narrow peaks and in dips. Those at the Fermi level are averaged over about 0.1 eV, so beside a steep edge they take in its tail.", "The rest of the states lies in shells that aren't named, such as most elements' outer s, or in no orbital, as between the atoms. Most metals' empty p shells aren't projected on, so their neighbours' counts and shares take in part of that weight.", "The d shell of Lu is wide enough to take in part of the neighbours' states, so its weight in the filled states and at the Fermi level can be too high.", "r²SCAN puts Lu's filled 4f levels too high, so their centre is too shallow.", "These states are calculated without spin–orbit coupling, which would split Lu 4f.", "The remaining notes are on the crystal's structure and ground state.", "r²SCAN can give a metal moments that are too large, or that the real one lacks, and can choose the wrong order."], "structure": {"cell": {"a": 8.172, "c": 7.901}, "sites": [["Lu", "2b", 0, 0, 0.25], ["Lu", "2c", "1/3", "2/3", 0.25], ["Ni", "4f", "1/3", "2/3", 0.6019], ["Ni", "6g", 0.5, 0, 0], ["Ni", "12j", 0.3708, 0.0434, 0.25], ["Ni", "12k", 0.1653, 0.3306, 0.022]], "relaxed_in": "r²SCAN", "starting_structure": "a calculated one from the Materials Project"}, "values": {"filled_shells": {"Lu 5d": {"electrons_per_atom": 2.3, "centre_eV": -3.05, "lower_mark_eV": -5.6, "upper_mark_eV": -1.0}, "Lu 4f": {"electrons_per_atom": 14.0, "centre_eV": -4.55, "lower_mark_eV": -4.6, "upper_mark_eV": -4.4}, "Ni 3d": {"electrons_per_atom": 8.8, "centre_eV": -2.21, "lower_mark_eV": -4.1, "upper_mark_eV": -0.7}}, "states_at_the_fermi_level_per_eV_per_atom": 1.01, "mean_states_per_eV_per_atom_in_ranges_from_the_fermi_level": {"−1.5 to 0 eV": 1.9, "−0.3 to 0 eV": 1.02, "0 to 0.3 eV": 1.06, "0 to 1.5 eV": 0.6}, "shares_at_the_fermi_level_percent": {"Ni 3d": 89, "Lu 5d": 2, "the rest": 9}, "states_at_the_fermi_level_per_eV_per_atom_of_its_element": {"Lu 5d": 0.21, "Lu 4f": 0.002, "Ni 3d": 1.01}}, "ground_state": {"method": "r²SCAN", "program": "our DFT code", "energy_above_hull_meV_per_atom": 11, "magnetic_order": "ferromagnetic"}, "notes_on_the_results": {"notes": ["Within 1.5 eV of the Fermi level the density of states, per eV and atom and averaged over about 0.1 eV, is highest (2.65) at −1.10 eV. Within 1.5 eV of the Fermi level it is lowest (0.34) at +1.00 eV."]}, "run_times": {"this_property": ["Our DFT code, r²SCAN single point with density of states (38 atoms, 5×5×5 k-mesh, 900-point k-mesh for the density of states, spin-polarised): 8.6 min on 16 vCPUs (Intel Xeon)."]}}